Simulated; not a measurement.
{"material": "amorphous TiZnO₃ on 4H-SiC", "family": "amorphous insulators on GaN and silicon carbide", "design": {"channel": "4H-SiC", "host": "Ti", "guest": "Zn", "share": 0.5, "nitrogen": 0}, "what": "one periodic stack of amorphous TiZnO₃ and 4H-SiC(0001), with two interfaces", "formula": "Ti22Zn22C120H24O78Si120", "method": "Quenched from the melt with the learned potential PET-MAD, and partly relaxed in r²SCAN with the channel's inner planes held. The barriers use this stack's line-up, HSE06 edges for the channel, and dielectric-dependent PBE0 edges for the vibrating glass. The channel is two mirrored halves, whose backs are capped with hydrogen and face each other across a gap.", "check_against_measurements": {"summary": "Barriers for holes were compared with 18 photoemission values from three groups, mostly of simple oxides on GaN. A change of insulator within one group's values was 0.63 eV off, against 1.03 eV for predicting no change, but among the metal oxides alone it was hardly better than predicting no change. Barriers for electrons failed the same check (1.6 eV off, no better than no change), and oxynitrides, the interface's own dipole and the other properties are unchecked.", "properties": {"barrier for holes": {"bar": "missed, with an error in a change of 0.63 eV, where 0.5 was allowed and predicting no change gives 1.03", "least_change_taken_as_resolved": "0.65 eV"}}, "failed": {"barrier for electrons": "an error in a change of 1.63 eV, against a bar of 0.50 and 1.60 for predicting no change"}}, "known_limit": "Against 12 measured cases on GaN and SiC, ten of this method's conduction edges were within about 0.8 eV, as often high as low. MgO's was about 3 eV too low, and that of an oxide of Al and Ti 1.5 eV too high. So a change in the barrier for electrons between insulators was no better than predicting none.", "caveats": ["By our own rule, a cell is partly crystallised if its cations' strongest Bragg peak is over half a perfect crystal's. Glassy ones have 0.15 to 0.4 of it, and some lie between.", "The hybrid's gaps of these glasses can miss those of real films by about 2 eV either way. Silica's is 9.9 eV against a measured 8.9 (Afanas'ev and Stesmans, 2000), and MgO's barriers on GaN are 2.3 eV for holes and 0.1 for electrons, against a measured 1.2 and 2.8 (Supardan and colleagues, 2019)."], "quench_ps": 14.1, "partly_crystallised": false, "strongest_bragg_peak_of_the_cations": 0.198, "barriers_ev": {"electrons": -0.262, "holes": 2.004}, "r2scan_gap_at_one_k_point_ev": 1.632, "largest_force_left_ev_angstrom": 0.072, "structure_from_learned_potential": {"lattice_angstrom": [[9.228, 5.328, 0.0], [-9.228, 5.328, 0.0], [0.0, 0.0, 45.506]], "sites_fractional": [["Si", 0.0002, 0.5038, 0.6014], ["Si", 0.1671, 0.8377, 0.6027], ["Si", 0.9994, 0.0025, 0.6029], ["Si", 0.1625, 0.3357, 0.6023], ["Si", 0.3323, 0.6716, 0.6036], ["Si", 0.3329, 0.1697, 0.6016], ["Si", 0.4998, 0.5046, 0.6024], ["Si", 0.6698, 0.8389, 0.6031], ["Si", 0.4988, 0.0028, 0.6023], ["Si", 0.6689, 0.3385, 0.6016], ["Si", 0.8313, 0.6678, 0.6024], ["Si", 0.8349, 0.1721, 0.6021], ["C", 0.1671, 0.6707, 0.5886], ["C", 0.3329, 0.0033, 0.5882], ["C", 0.1666, 0.1705, 0.5886], ["C", 0.3314, 0.5034, 0.5893], ["C", 0.5005, 0.8358, 0.5893], ["C", 0.5004, 0.337, 0.5887], ["C", 0.6664, 0.6707, 0.5887], ["C", 0.8336, 0.0041, 0.5886], ["C", 0.6661, 0.1694, 0.5886], ["C", 0.8341, 0.5035, 0.5878], ["C", 0.9993, 0.8347, 0.5889], ["C", 0.9998, 0.3374, 0.5878], ["Si", 0.1669, 0.6674, 0.5471], ["Si", 0.3331, 0.0004, 0.5469], ["Si", 0.1665, 0.1674, 0.5471], ["Si", 0.3328, 0.5007, 0.5474], ["Si", 0.5001, 0.8335, 0.5474], ["Si", 0.5, 0.3339, 0.547], ["Si", 0.6667, 0.6676, 0.5472], ["Si", 0.8332, 0.0005, 0.5472], ["Si", 0.6665, 0.1669, 0.5471], ["Si", 0.8336, 0.5007, 0.5467], ["Si", 0.9998, 0.8333, 0.5473], ["Si", 0.0, 0.3339, 0.5467], ["C", 0.1667, 0.5, 0.5332], ["C", 0.3333, 0.8333, 0.5332], ["C", 0.1667, 1.0, 0.5332], ["C", 0.3333, 0.3333, 0.5332], ["C", 0.5, 0.6667, 0.5332], ["C", 0.5, 0.1667, 0.5332], ["C", 0.6667, 0.5, 0.5332], ["C", 0.8333, 0.8333, 0.5332], ["C", 0.6667, 1.0, 0.5332], ["C", 0.8333, 0.3333, 0.5332], ["C", 0.0, 0.6667, 0.5332], ["C", 0.0, 0.1667, 0.5332], ["Si", 0.1667, 0.5, 0.4916], ["Si", 0.3333, 0.8333, 0.4916], ["Si", 0.1667, 1.0, 0.4916], ["Si", 0.3333, 0.3333, 0.4916], ["Si", 0.5, 0.6667, 0.4916], ["Si", 0.5, 0.1667, 0.4916], ["Si", 0.6667, 0.5, 0.4916], ["Si", 0.8333, 0.8333, 0.4916], ["Si", 0.6667, 1.0, 0.4916], ["Si", 0.8333, 0.3333, 0.4916], ["Si", 0.0, 0.6667, 0.4916], ["Si", 0.0, 0.1667, 0.4916], ["C", 0.1667, 0.6667, 0.4777], ["C", 0.3333, 0.0, 0.4777], ["C", 0.1667, 0.1667, 0.4777], ["C", 0.3333, 0.5, 0.4777], ["C", 0.5, 0.8333, 0.4777], ["C", 0.5, 0.3333, 0.4777], ["C", 0.6667, 0.6667, 0.4777], ["C", 0.8333, 0.0, 0.4777], ["C", 0.6667, 0.1667, 0.4777], ["C", 0.8333, 0.5, 0.4777], ["C", 0.0, 0.8333, 0.4777], ["C", 0.0, 0.3333, 0.4777], ["Si", 0.1667, 0.6667, 0.4362], ["Si", 0.3333, 0.0, 0.4362], ["Si", 0.1667, 0.1667, 0.4362], ["Si", 0.3333, 0.5, 0.4362], ["Si", 0.5, 0.8333, 0.4362], ["Si", 0.5, 0.3333, 0.4362], ["Si", 0.6667, 0.6667, 0.4362], ["Si", 0.8333, 0.0, 0.4362], ["Si", 0.6667, 0.1667, 0.4362], ["Si", 0.8333, 0.5, 0.4362], ["Si", 0.0, 0.8333, 0.4362], ["Si", 0.0, 0.3333, 0.4362], ["C", 1.0, 0.5, 0.4225], ["C", 0.1667, 0.8333, 0.4225], ["C", 0.0, 0.0, 0.4225], ["C", 0.1667, 0.3333, 0.4225], ["C", 0.3333, 0.6667, 0.4225], ["C", 0.3333, 0.1667, 0.4225], ["C", 0.5, 0.5, 0.4225], ["C", 0.6667, 0.8333, 0.4225], ["C", 0.5, 1.0, 0.4225], ["C", 0.6667, 0.3333, 0.4225], ["C", 0.8333, 0.6667, 0.4225], ["C", 0.8333, 0.1667, 0.4225], ["Si", 1.0, 0.5, 0.3809], ["Si", 0.1667, 0.8333, 0.3809], ["Si", 0.0, 0.0, 0.3809], ["Si", 0.1667, 0.3333, 0.3809], ["Si", 0.3333, 0.6667, 0.3809], ["Si", 0.3333, 0.1667, 0.3809], ["Si", 0.5, 0.5, 0.3809], ["Si", 0.6667, 0.8333, 0.3809], ["Si", 0.5, 1.0, 0.3809], ["Si", 0.6667, 0.3333, 0.3809], ["Si", 0.8333, 0.6667, 0.3809], ["Si", 0.8333, 0.1667, 0.3809], ["C", 0.1667, 0.6667, 0.367], ["C", 0.3333, 0.0, 0.367], ["C", 0.1667, 0.1667, 0.367], ["C", 0.3333, 0.5, 0.367], ["C", 0.5, 0.8333, 0.367], ["C", 0.5, 0.3333, 0.367], ["C", 0.6667, 0.6667, 0.367], ["C", 0.8333, 0.0, 0.367], ["C", 0.6667, 0.1667, 0.367], ["C", 0.8333, 0.5, 0.367], ["C", 0.0, 0.8333, 0.367], ["C", 0.0, 0.3333, 0.367], ["H", 0.1667, 0.6667, 0.3435], ["H", 0.3333, 0.0, 0.3435], ["H", 0.1667, 0.1667, 0.3435], ["H", 0.3333, 0.5, 0.3435], ["H", 0.5, 0.8333, 0.3435], ["H", 0.5, 0.3333, 0.3435], ["H", 0.6667, 0.6667, 0.3435], ["H", 0.8333, 0.0, 0.3435], ["H", 0.6667, 0.1667, 0.3435], ["H", 0.8333, 0.5, 0.3435], ["H", 0.0, 0.8333, 0.3435], ["H", 0.0, 0.3333, 0.3435], ["Si", 0.0029, 0.5027, 0.999], ["Si", 0.1659, 0.8377, 0.9992], ["Si", 0.9985, 0.002, 0.9989], ["Si", 0.1696, 0.3335, 0.0002], ["Si", 0.3324, 0.6691, 0.9986], ["Si", 0.3318, 0.1703, 0.0004], ["Si", 0.502, 0.5025, 0.0003], ["Si", 0.6657, 0.8375, 0.9998], ["Si", 0.4944, 0.0027, 0.9996], ["Si", 0.6663, 0.3341, 0.0013], ["Si", 0.8326, 0.667, 0.9997], ["Si", 0.8332, 0.1688, 0.9998], ["C", 0.1672, 0.6702, 0.0128], ["C", 0.3305, 0.003, 0.014], ["C", 0.1656, 0.1673, 0.0142], ["C", 0.335, 0.5031, 0.0131], ["C", 0.4975, 0.8357, 0.0133], ["C", 0.4998, 0.3357, 0.0141], ["C", 0.6673, 0.6699, 0.0135], ["C", 0.8323, 0.0022, 0.0136], ["C", 0.6653, 0.1669, 0.0136], ["C", 0.8352, 0.5014, 0.0135], ["C", 0.998, 0.8339, 0.0129], ["C", 0.0016, 0.3353, 0.0131], ["Si", 0.1669, 0.6674, 0.0548], ["Si", 0.3327, 0.0003, 0.0553], ["Si", 0.1663, 0.1665, 0.0554], ["Si", 0.3338, 0.5008, 0.055], ["Si", 0.4993, 0.8337, 0.0549], ["Si", 0.4997, 0.3337, 0.0556], ["Si", 0.6669, 0.6674, 0.0552], ["Si", 0.8332, 0.0004, 0.0551], ["Si", 0.6664, 0.1663, 0.0553], ["Si", 0.8341, 0.5005, 0.0552], ["Si", 0.9996, 0.8333, 0.0548], ["Si", 0.0002, 0.3336, 0.055], ["C", 0.1667, 0.5, 0.069], ["C", 0.3333, 0.8333, 0.069], ["C", 0.1667, 1.0, 0.069], ["C", 0.3333, 0.3333, 0.069], ["C", 0.5, 0.6667, 0.069], ["C", 0.5, 0.1667, 0.069], ["C", 0.6667, 0.5, 0.069], ["C", 0.8333, 0.8333, 0.069], ["C", 0.6667, 1.0, 0.069], ["C", 0.8333, 0.3333, 0.069], ["C", 0.0, 0.6667, 0.069], ["C", 0.0, 0.1667, 0.069], ["Si", 0.1667, 0.5, 0.1107], ["Si", 0.3333, 0.8333, 0.1107], ["Si", 0.1667, 1.0, 0.1107], ["Si", 0.3333, 0.3333, 0.1107], ["Si", 0.5, 0.6667, 0.1107], ["Si", 0.5, 0.1667, 0.1107], ["Si", 0.6667, 0.5, 0.1107], ["Si", 0.8333, 0.8333, 0.1107], ["Si", 0.6667, 1.0, 0.1107], ["Si", 0.8333, 0.3333, 0.1107], ["Si", 0.0, 0.6667, 0.1107], ["Si", 0.0, 0.1667, 0.1107], ["C", 0.1667, 0.6667, 0.1245], ["C", 0.3333, 0.0, 0.1245], ["C", 0.1667, 0.1667, 0.1245], ["C", 0.3333, 0.5, 0.1245], ["C", 0.5, 0.8333, 0.1245], ["C", 0.5, 0.3333, 0.1245], ["C", 0.6667, 0.6667, 0.1245], ["C", 0.8333, 0.0, 0.1245], ["C", 0.6667, 0.1667, 0.1245], ["C", 0.8333, 0.5, 0.1245], ["C", 0.0, 0.8333, 0.1245], ["C", 0.0, 0.3333, 0.1245], ["Si", 0.1667, 0.6667, 0.166], ["Si", 0.3333, 0.0, 0.166], ["Si", 0.1667, 0.1667, 0.166], ["Si", 0.3333, 0.5, 0.166], ["Si", 0.5, 0.8333, 0.166], ["Si", 0.5, 0.3333, 0.166], ["Si", 0.6667, 0.6667, 0.166], ["Si", 0.8333, 0.0, 0.166], ["Si", 0.6667, 0.1667, 0.166], ["Si", 0.8333, 0.5, 0.166], ["Si", 0.0, 0.8333, 0.166], ["Si", 0.0, 0.3333, 0.166], ["C", 1.0, 0.5, 0.1797], ["C", 0.1667, 0.8333, 0.1797], ["C", 0.0, 0.0, 0.1797], ["C", 0.1667, 0.3333, 0.1797], ["C", 0.3333, 0.6667, 0.1797], ["C", 0.3333, 0.1667, 0.1797], ["C", 0.5, 0.5, 0.1797], ["C", 0.6667, 0.8333, 0.1797], ["C", 0.5, 1.0, 0.1797], ["C", 0.6667, 0.3333, 0.1797], ["C", 0.8333, 0.6667, 0.1797], ["C", 0.8333, 0.1667, 0.1797], ["Si", 1.0, 0.5, 0.2213], ["Si", 0.1667, 0.8333, 0.2213], ["Si", 0.0, 0.0, 0.2213], ["Si", 0.1667, 0.3333, 0.2213], ["Si", 0.3333, 0.6667, 0.2213], ["Si", 0.3333, 0.1667, 0.2213], ["Si", 0.5, 0.5, 0.2213], ["Si", 0.6667, 0.8333, 0.2213], ["Si", 0.5, 1.0, 0.2213], ["Si", 0.6667, 0.3333, 0.2213], ["Si", 0.8333, 0.6667, 0.2213], ["Si", 0.8333, 0.1667, 0.2213], ["C", 0.1667, 0.6667, 0.2352], ["C", 0.3333, 0.0, 0.2352], ["C", 0.1667, 0.1667, 0.2352], ["C", 0.3333, 0.5, 0.2352], ["C", 0.5, 0.8333, 0.2352], ["C", 0.5, 0.3333, 0.2352], ["C", 0.6667, 0.6667, 0.2352], ["C", 0.8333, 0.0, 0.2352], ["C", 0.6667, 0.1667, 0.2352], ["C", 0.8333, 0.5, 0.2352], ["C", 0.0, 0.8333, 0.2352], ["C", 0.0, 0.3333, 0.2352], ["H", 0.1667, 0.6667, 0.2587], ["H", 0.3333, 0.0, 0.2587], ["H", 0.1667, 0.1667, 0.2587], ["H", 0.3333, 0.5, 0.2587], ["H", 0.5, 0.8333, 0.2587], ["H", 0.5, 0.3333, 0.2587], ["H", 0.6667, 0.6667, 0.2587], ["H", 0.8333, 0.0, 0.2587], ["H", 0.6667, 0.1667, 0.2587], ["H", 0.8333, 0.5, 0.2587], ["H", 0.0, 0.8333, 0.2587], ["H", 0.0, 0.3333, 0.2587], ["O", 0.2806, 0.5552, 0.7441], ["O", 0.6568, 0.8404, 0.9638], ["O", 0.7851, 0.6941, 0.746], ["O", 0.4555, 0.1528, 0.6909], ["Zn", 0.4937, 0.7934, 0.844], ["O", 0.0865, 0.2924, 0.9103], ["Zn", 0.4762, 0.0252, 0.8145], ["Ti", 0.9923, 0.3314, 0.6656], ["O", 0.3055, 0.85, 0.6865], ["O", 0.4237, 0.5632, 0.7958], ["O", 0.7324, 0.4647, 0.9089], ["O", 0.8463, 0.1888, 0.6378], ["O", 0.0452, 0.5629, 0.9018], ["O", 0.4335, 0.9343, 0.853], ["Zn", 0.6836, 0.2978, 0.7759], ["O", 0.9585, 0.0101, 0.7589], ["Ti", 0.0003, 0.1925, 0.7723], ["Zn", 0.4619, 0.992, 0.7166], ["O", 0.6833, 0.3497, 0.6376], ["O", 0.9443, 0.1801, 0.6905], ["O", 0.1533, 0.3121, 0.7962], ["O", 0.3772, 0.8649, 0.7503], ["O", 0.8598, 0.1147, 0.801], ["Ti", 0.8977, 0.5821, 0.8876], ["Zn", 0.8797, 0.9964, 0.6668], ["O", 0.9253, 0.4631, 0.7914], ["O", 0.299, 0.8552, 0.9148], ["Zn", 0.7402, 0.912, 0.8089], ["Ti", 0.2923, 0.0229, 0.6681], ["Zn", 0.6332, 0.6415, 0.6655], ["O", 0.8695, 0.2528, 0.8665], ["O", 0.1719, 0.0482, 0.6888], ["O", 0.1314, 0.5081, 0.6865], ["Zn", 0.5358, 0.8691, 0.6643], ["O", 0.1506, 0.3357, 0.6388], ["O", 0.664, 0.345, 0.9651], ["Zn", 0.9582, 0.7441, 0.7135], ["O", 0.3776, 0.3783, 0.9091], ["O", 0.3266, 0.6854, 0.6399], ["Ti", 0.8829, 0.6187, 0.7689], ["Zn", 0.5603, 0.3438, 0.7144], ["O", 0.5738, 0.6666, 0.9064], ["O", 0.1822, 0.066, 0.9179], ["O", 0.6989, 0.4886, 0.7871], ["O", 0.1725, 0.8468, 0.963], ["O", 0.135, 0.9092, 0.7402], ["O", 0.9048, 0.9013, 0.7045], ["Ti", 0.5975, 0.5975, 0.7757], ["O", 0.3883, 0.5998, 0.8575], ["O", 0.0153, 0.5045, 0.9628], ["O", 0.485, 0.012, 0.9638], ["O", 0.6338, 0.048, 0.6905], ["Zn", 0.1687, 0.6775, 0.9391], ["O", 0.9988, 0.6635, 0.6803], ["Ti", 0.4532, 0.9755, 0.8921], ["O", 0.7051, 0.8751, 0.8539], ["Zn", 0.0841, 0.4965, 0.7305], ["Zn", 0.9997, 0.3316, 0.9447], ["O", 0.9829, 0.6002, 0.7392], ["O", 0.6404, 0.2098, 0.8121], ["O", 0.4926, 0.5031, 0.6382], ["Zn", 0.0566, 0.4063, 0.879], ["O", 0.331, 0.175, 0.9641], ["O", 0.3315, 0.1699, 0.6381], ["O", 0.526, 0.8599, 0.8019], ["Ti", 0.0794, 0.0363, 0.7273], ["O", 0.8451, 0.9466, 0.9053], ["Zn", 0.6582, 0.0111, 0.9462], ["O", 0.6921, 0.5101, 0.6892], ["O", 0.0232, 0.744, 0.7941], ["O", 0.8128, 0.6472, 0.6381], ["O", 0.5162, 0.5074, 0.9635], ["O", 0.3673, 0.4079, 0.6953], ["O", 0.7354, 0.0108, 0.7365], ["O", 0.8178, 0.6479, 0.963], ["O", 0.8371, 0.3479, 0.6845], ["O", 0.3476, 0.3564, 0.8458], ["Ti", 0.7848, 0.1826, 0.7178], ["O", 0.3106, 0.0073, 0.7939], ["Ti", 0.825, 0.511, 0.665], ["Zn", 0.3206, 0.3381, 0.657], ["O", 0.181, 0.8452, 0.6387], ["Ti", 0.6715, 0.4893, 0.9443], ["Ti", 0.4017, 0.7295, 0.7724], ["O", 0.6514, 0.5803, 0.8623], ["Ti", 0.2126, 0.8584, 0.7731], ["O", 0.0019, 0.5062, 0.6379], ["Ti", 0.46, 0.4939, 0.8749], ["Ti", 0.1793, 0.6845, 0.6664], ["Zn", 0.4971, 0.6717, 0.944], ["Ti", 0.0517, 0.5832, 0.8163], ["O", 0.2314, 0.6961, 0.7935], ["O", 0.5684, 0.7319, 0.7541], ["O", 0.6182, 0.9888, 0.9051], ["Zn", 0.6257, 0.1817, 0.6621], ["O", 0.4952, 0.0051, 0.6383], ["O", 0.1766, 0.3309, 0.9642], ["Zn", 0.8067, 0.0771, 0.8845], ["O", 0.9483, 0.2932, 0.7448], ["O", 0.4533, 0.1274, 0.91], ["O", 0.9089, 0.7533, 0.8962], ["Zn", 0.9795, 0.9128, 0.9283], ["Ti", 0.2773, 0.4448, 0.823], ["Ti", 0.738, 0.7799, 0.885], ["O", 0.6763, 0.8423, 0.6396], ["O", 0.918, 0.5805, 0.8461], ["Ti", 0.3177, 0.0254, 0.9379], ["O", 0.727, 0.7273, 0.803], ["O", 0.617, 0.7702, 0.6946], ["Zn", 0.8109, 0.2282, 0.8276], ["O", 0.1238, 0.4822, 0.8376], ["O", 0.33, 0.6651, 0.9621], ["O", 0.0001, 0.0092, 0.964], ["O", 0.1752, 0.2308, 0.739], ["O", 0.4964, 0.4311, 0.7474], ["Ti", 0.7265, 0.8393, 0.7273], ["Zn", 0.753, 0.5882, 0.8275], ["Ti", 0.3284, 0.4154, 0.7321], ["O", 0.8303, 0.1739, 0.9636], ["O", 0.6617, 0.2464, 0.7356], ["O", 0.0024, 0.0011, 0.6377], ["Ti", 0.2187, 0.252, 0.929]]}, "structure_after_r2scan": {"lattice_angstrom": [[9.228, 5.328, 0.0], [-9.228, 5.328, 0.0], [0.0, 0.0, 45.506]], "sites_fractional": [["Si", 0.0008, 0.4993, 0.6013], ["Si", 0.1669, 0.8325, 0.6028], ["Si", 0.9996, 0.9988, 0.6034], ["Si", 0.1625, 0.3309, 0.6019], ["Si", 0.3326, 0.6665, 0.6029], ["Si", 0.3325, 0.1643, 0.6017], ["Si", 0.4988, 0.4994, 0.6025], ["Si", 0.6696, 0.8347, 0.6033], ["Si", 0.4978, 0.9991, 0.6018], ["Si", 0.6687, 0.3337, 0.6017], ["Si", 0.8307, 0.6627, 0.6029], ["Si", 0.834, 0.1677, 0.6015], ["C", 0.1671, 0.6666, 0.5886], ["C", 0.3319, 0.9987, 0.5882], ["C", 0.1666, 0.1662, 0.5887], ["C", 0.3314, 0.499, 0.5892], ["C", 0.5007, 0.8326, 0.5893], ["C", 0.5002, 0.3328, 0.5889], ["C", 0.6662, 0.6665, 0.5892], ["C", 0.8336, 0.0003, 0.5888], ["C", 0.6654, 0.1654, 0.5884], ["C", 0.8342, 0.4997, 0.5881], ["C", 0.9988, 0.8307, 0.5896], ["C", 0.9996, 0.3332, 0.5877], ["Si", 0.1667, 0.6667, 0.547], ["Si", 0.3328, 0.9996, 0.5468], ["Si", 0.1665, 0.1665, 0.5471], ["Si", 0.3328, 0.4998, 0.5472], ["Si", 0.5003, 0.833, 0.5473], ["Si", 0.5, 0.3331, 0.5471], ["Si", 0.6667, 0.6669, 0.5473], ["Si", 0.8332, 0.9998, 0.5472], ["Si", 0.6663, 0.1662, 0.5469], ["Si", 0.8336, 0.5002, 0.5468], ["Si", 0.9996, 0.8325, 0.5476], ["Si", 0.0, 0.3333, 0.5466], ["C", 0.1667, 0.5, 0.5332], ["C", 0.3333, 0.8333, 0.5332], ["C", 0.1667, 1.0, 0.5332], ["C", 0.3333, 0.3333, 0.5332], ["C", 0.5, 0.6667, 0.5332], ["C", 0.5, 0.1667, 0.5332], ["C", 0.6667, 0.5, 0.5332], ["C", 0.8333, 0.8333, 0.5332], ["C", 0.6667, 1.0, 0.5332], ["C", 0.8333, 0.3333, 0.5332], ["C", 0.0, 0.6667, 0.5332], ["C", 0.0, 0.1667, 0.5332], ["Si", 0.1667, 0.5, 0.4916], ["Si", 0.3333, 0.8333, 0.4916], ["Si", 0.1667, 1.0, 0.4916], ["Si", 0.3333, 0.3333, 0.4916], ["Si", 0.5, 0.6667, 0.4916], ["Si", 0.5, 0.1667, 0.4916], ["Si", 0.6667, 0.5, 0.4916], ["Si", 0.8333, 0.8333, 0.4916], ["Si", 0.6667, 1.0, 0.4916], ["Si", 0.8333, 0.3333, 0.4916], ["Si", 0.0, 0.6667, 0.4916], ["Si", 0.0, 0.1667, 0.4916], ["C", 0.1667, 0.6667, 0.4777], ["C", 0.3333, 0.0, 0.4777], ["C", 0.1667, 0.1667, 0.4777], ["C", 0.3333, 0.5, 0.4777], ["C", 0.5, 0.8333, 0.4777], ["C", 0.5, 0.3333, 0.4777], ["C", 0.6667, 0.6667, 0.4777], ["C", 0.8333, 0.0, 0.4777], ["C", 0.6667, 0.1667, 0.4777], ["C", 0.8333, 0.5, 0.4777], ["C", 0.0, 0.8333, 0.4777], ["C", 0.0, 0.3333, 0.4777], ["Si", 0.1667, 0.6667, 0.4362], ["Si", 0.3333, 0.0, 0.4362], ["Si", 0.1667, 0.1667, 0.4362], ["Si", 0.3333, 0.5, 0.4362], ["Si", 0.5, 0.8333, 0.4362], ["Si", 0.5, 0.3333, 0.4362], ["Si", 0.6667, 0.6667, 0.4362], ["Si", 0.8333, 0.0, 0.4362], ["Si", 0.6667, 0.1667, 0.4362], ["Si", 0.8333, 0.5, 0.4362], ["Si", 0.0, 0.8333, 0.4362], ["Si", 0.0, 0.3333, 0.4362], ["C", 1.0, 0.5, 0.4225], ["C", 0.1667, 0.8333, 0.4225], ["C", 0.0, 0.0, 0.4225], ["C", 0.1667, 0.3333, 0.4225], ["C", 0.3333, 0.6667, 0.4225], ["C", 0.3333, 0.1667, 0.4225], ["C", 0.5, 0.5, 0.4225], ["C", 0.6667, 0.8333, 0.4225], ["C", 0.5, 1.0, 0.4225], ["C", 0.6667, 0.3333, 0.4225], ["C", 0.8333, 0.6667, 0.4225], ["C", 0.8333, 0.1667, 0.4225], ["Si", 1.0, 0.5, 0.3809], ["Si", 0.1667, 0.8333, 0.3809], ["Si", 0.0, 0.0, 0.3809], ["Si", 0.1667, 0.3333, 0.3809], ["Si", 0.3333, 0.6667, 0.3809], ["Si", 0.3333, 0.1667, 0.3809], ["Si", 0.5, 0.5, 0.3809], ["Si", 0.6667, 0.8333, 0.3809], ["Si", 0.5, 1.0, 0.3809], ["Si", 0.6667, 0.3333, 0.3809], ["Si", 0.8333, 0.6667, 0.3809], ["Si", 0.8333, 0.1667, 0.3809], ["C", 0.1667, 0.6667, 0.367], ["C", 0.3333, 0.0, 0.367], ["C", 0.1667, 0.1667, 0.367], ["C", 0.3333, 0.5, 0.367], ["C", 0.5, 0.8333, 0.367], ["C", 0.5, 0.3333, 0.367], ["C", 0.6667, 0.6667, 0.367], ["C", 0.8333, 0.0, 0.367], ["C", 0.6667, 0.1667, 0.367], ["C", 0.8333, 0.5, 0.367], ["C", 0.0, 0.8333, 0.367], ["C", 0.0, 0.3333, 0.367], ["H", 0.1667, 0.6667, 0.3435], ["H", 0.3333, 0.0, 0.3435], ["H", 0.1667, 0.1667, 0.3435], ["H", 0.3333, 0.5, 0.3435], ["H", 0.5, 0.8333, 0.3435], ["H", 0.5, 0.3333, 0.3435], ["H", 0.6667, 0.6667, 0.3435], ["H", 0.8333, 0.0, 0.3435], ["H", 0.6667, 0.1667, 0.3435], ["H", 0.8333, 0.5, 0.3435], ["H", 0.0, 0.8333, 0.3435], ["H", 0.0, 0.3333, 0.3435], ["Si", 0.0026, 0.5002, 0.9993], ["Si", 0.1658, 0.8347, 0.9993], ["Si", 0.0002, 0.0021, 0.9988], ["Si", 0.1699, 0.3317, 0.0004], ["Si", 0.3337, 0.6666, 0.9988], ["Si", 0.3319, 0.167, 0.0004], ["Si", 0.5014, 0.4993, 0.0008], ["Si", 0.6659, 0.835, 0.9999], ["Si", 0.4951, 0.0008, 0.9998], ["Si", 0.6659, 0.3334, 0.0014], ["Si", 0.8321, 0.6653, 0.9997], ["Si", 0.8327, 0.167, 0.9998], ["C", 0.1675, 0.668, 0.0129], ["C", 0.3307, 0.0003, 0.014], ["C", 0.1665, 0.1659, 0.0143], ["C", 0.3349, 0.5009, 0.0134], ["C", 0.4983, 0.8342, 0.0133], ["C", 0.4989, 0.3326, 0.0143], ["C", 0.6672, 0.6678, 0.0136], ["C", 0.833, 0.0008, 0.0134], ["C", 0.6653, 0.1661, 0.0135], ["C", 0.8353, 0.5003, 0.0135], ["C", 0.9983, 0.8329, 0.0126], ["C", 0.0014, 0.3331, 0.0132], ["Si", 0.167, 0.667, 0.0548], ["Si", 0.3326, 0.9998, 0.0553], ["Si", 0.1664, 0.1662, 0.0554], ["Si", 0.3337, 0.5003, 0.0551], ["Si", 0.4994, 0.8334, 0.055], ["Si", 0.4993, 0.3329, 0.0556], ["Si", 0.667, 0.6671, 0.0552], ["Si", 0.8333, 0.0001, 0.0549], ["Si", 0.6663, 0.1662, 0.0552], ["Si", 0.8341, 0.5003, 0.0552], ["Si", 0.9995, 0.8331, 0.0547], ["Si", 0.0001, 0.333, 0.055], ["C", 0.1667, 0.5, 0.069], ["C", 0.3333, 0.8333, 0.069], ["C", 0.1667, 1.0, 0.069], ["C", 0.3333, 0.3333, 0.069], ["C", 0.5, 0.6667, 0.069], ["C", 0.5, 0.1667, 0.069], ["C", 0.6667, 0.5, 0.069], ["C", 0.8333, 0.8333, 0.069], ["C", 0.6667, 1.0, 0.069], ["C", 0.8333, 0.3333, 0.069], ["C", 0.0, 0.6667, 0.069], ["C", 0.0, 0.1667, 0.069], ["Si", 0.1667, 0.5, 0.1107], ["Si", 0.3333, 0.8333, 0.1107], ["Si", 0.1667, 1.0, 0.1107], ["Si", 0.3333, 0.3333, 0.1107], ["Si", 0.5, 0.6667, 0.1107], ["Si", 0.5, 0.1667, 0.1107], ["Si", 0.6667, 0.5, 0.1107], ["Si", 0.8333, 0.8333, 0.1107], ["Si", 0.6667, 1.0, 0.1107], ["Si", 0.8333, 0.3333, 0.1107], ["Si", 0.0, 0.6667, 0.1107], ["Si", 0.0, 0.1667, 0.1107], ["C", 0.1667, 0.6667, 0.1245], ["C", 0.3333, 0.0, 0.1245], ["C", 0.1667, 0.1667, 0.1245], ["C", 0.3333, 0.5, 0.1245], ["C", 0.5, 0.8333, 0.1245], ["C", 0.5, 0.3333, 0.1245], ["C", 0.6667, 0.6667, 0.1245], ["C", 0.8333, 0.0, 0.1245], ["C", 0.6667, 0.1667, 0.1245], ["C", 0.8333, 0.5, 0.1245], ["C", 0.0, 0.8333, 0.1245], ["C", 0.0, 0.3333, 0.1245], ["Si", 0.1667, 0.6667, 0.166], ["Si", 0.3333, 0.0, 0.166], ["Si", 0.1667, 0.1667, 0.166], ["Si", 0.3333, 0.5, 0.166], ["Si", 0.5, 0.8333, 0.166], ["Si", 0.5, 0.3333, 0.166], ["Si", 0.6667, 0.6667, 0.166], ["Si", 0.8333, 0.0, 0.166], ["Si", 0.6667, 0.1667, 0.166], ["Si", 0.8333, 0.5, 0.166], ["Si", 0.0, 0.8333, 0.166], ["Si", 0.0, 0.3333, 0.166], ["C", 1.0, 0.5, 0.1797], ["C", 0.1667, 0.8333, 0.1797], ["C", 0.0, 0.0, 0.1797], ["C", 0.1667, 0.3333, 0.1797], ["C", 0.3333, 0.6667, 0.1797], ["C", 0.3333, 0.1667, 0.1797], ["C", 0.5, 0.5, 0.1797], ["C", 0.6667, 0.8333, 0.1797], ["C", 0.5, 1.0, 0.1797], ["C", 0.6667, 0.3333, 0.1797], ["C", 0.8333, 0.6667, 0.1797], ["C", 0.8333, 0.1667, 0.1797], ["Si", 1.0, 0.5, 0.2213], ["Si", 0.1667, 0.8333, 0.2213], ["Si", 0.0, 0.0, 0.2213], ["Si", 0.1667, 0.3333, 0.2213], ["Si", 0.3333, 0.6667, 0.2213], ["Si", 0.3333, 0.1667, 0.2213], ["Si", 0.5, 0.5, 0.2213], ["Si", 0.6667, 0.8333, 0.2213], ["Si", 0.5, 1.0, 0.2213], ["Si", 0.6667, 0.3333, 0.2213], ["Si", 0.8333, 0.6667, 0.2213], ["Si", 0.8333, 0.1667, 0.2213], ["C", 0.1667, 0.6667, 0.2352], ["C", 0.3333, 0.0, 0.2352], ["C", 0.1667, 0.1667, 0.2352], ["C", 0.3333, 0.5, 0.2352], ["C", 0.5, 0.8333, 0.2352], ["C", 0.5, 0.3333, 0.2352], ["C", 0.6667, 0.6667, 0.2352], ["C", 0.8333, 0.0, 0.2352], ["C", 0.6667, 0.1667, 0.2352], ["C", 0.8333, 0.5, 0.2352], ["C", 0.0, 0.8333, 0.2352], ["C", 0.0, 0.3333, 0.2352], ["H", 0.1667, 0.6667, 0.2587], ["H", 0.3333, 0.0, 0.2587], ["H", 0.1667, 0.1667, 0.2587], ["H", 0.3333, 0.5, 0.2587], ["H", 0.5, 0.8333, 0.2587], ["H", 0.5, 0.3333, 0.2587], ["H", 0.6667, 0.6667, 0.2587], ["H", 0.8333, 0.0, 0.2587], ["H", 0.6667, 0.1667, 0.2587], ["H", 0.8333, 0.5, 0.2587], ["H", 0.0, 0.8333, 0.2587], ["H", 0.0, 0.3333, 0.2587], ["O", 0.2856, 0.5188, 0.7448], ["O", 0.6579, 0.8362, 0.964], ["O", 0.7995, 0.6622, 0.7468], ["O", 0.4662, 0.1297, 0.6904], ["Zn", 0.4944, 0.7569, 0.8453], ["O", 0.0777, 0.265, 0.9116], ["Zn", 0.477, 0.9821, 0.815], ["Ti", 0.9915, 0.3119, 0.6652], ["O", 0.3154, 0.8288, 0.6855], ["O", 0.4285, 0.5209, 0.7966], ["O", 0.7348, 0.444, 0.9101], ["O", 0.8406, 0.1834, 0.6375], ["O", 0.0425, 0.5298, 0.9027], ["O", 0.4263, 0.8921, 0.8534], ["Zn", 0.6671, 0.2528, 0.7755], ["O", 0.9606, 0.9756, 0.7583], ["Ti", 0.0041, 0.156, 0.7728], ["Zn", 0.4666, 0.9644, 0.7159], ["O", 0.6845, 0.3394, 0.6378], ["O", 0.9417, 0.1575, 0.6896], ["O", 0.1566, 0.272, 0.7981], ["O", 0.3832, 0.8292, 0.7498], ["O", 0.8613, 0.0767, 0.8008], ["Ti", 0.899, 0.5551, 0.8888], ["Zn", 0.869, 0.9592, 0.6676], ["O", 0.9292, 0.4166, 0.7951], ["O", 0.297, 0.8364, 0.9156], ["Zn", 0.7418, 0.8754, 0.8101], ["Ti", 0.3048, 0.0089, 0.6665], ["Zn", 0.6383, 0.6214, 0.6652], ["O", 0.8685, 0.2169, 0.8646], ["O", 0.1837, 0.0241, 0.69], ["O", 0.1349, 0.4889, 0.6863], ["Zn", 0.5176, 0.8469, 0.6614], ["O", 0.1499, 0.3266, 0.6386], ["O", 0.6622, 0.3474, 0.9653], ["Zn", 0.9621, 0.7116, 0.7159], ["O", 0.3702, 0.3515, 0.9104], ["O", 0.3292, 0.6749, 0.6394], ["Ti", 0.8861, 0.5775, 0.7697], ["Zn", 0.5694, 0.3141, 0.7135], ["O", 0.5902, 0.6311, 0.91], ["O", 0.1814, 0.0459, 0.9185], ["O", 0.7036, 0.4508, 0.7881], ["O", 0.1717, 0.8404, 0.9629], ["O", 0.1374, 0.8711, 0.7406], ["O", 0.9145, 0.8778, 0.705], ["Ti", 0.6006, 0.5603, 0.7768], ["O", 0.3973, 0.5648, 0.8597], ["O", 0.0151, 0.4996, 0.9631], ["O", 0.4855, 0.0077, 0.9637], ["O", 0.64, 0.0198, 0.6895], ["Zn", 0.1695, 0.665, 0.9402], ["O", 0.0021, 0.6464, 0.681], ["Ti", 0.4481, 0.9492, 0.8919], ["O", 0.7058, 0.8427, 0.8549], ["Zn", 0.0895, 0.4575, 0.73], ["Zn", 0.0009, 0.3274, 0.9446], ["O", 0.9905, 0.5608, 0.741], ["O", 0.6369, 0.1679, 0.8117], ["O", 0.4898, 0.494, 0.6385], ["Zn", 0.0504, 0.3703, 0.8792], ["O", 0.3296, 0.1653, 0.9639], ["O", 0.3308, 0.1588, 0.6384], ["O", 0.5268, 0.819, 0.8026], ["Ti", 0.0903, 0.0055, 0.7272], ["O", 0.845, 0.9191, 0.9058], ["Zn", 0.6592, 0.0068, 0.9462], ["O", 0.6957, 0.4877, 0.6901], ["O", 0.0271, 0.7027, 0.7947], ["O", 0.8123, 0.6376, 0.639], ["O", 0.5151, 0.5009, 0.9643], ["O", 0.3651, 0.3758, 0.6959], ["O", 0.7356, 0.9779, 0.737], ["O", 0.8181, 0.6486, 0.9627], ["O", 0.8402, 0.3328, 0.6841], ["O", 0.3571, 0.3211, 0.8471], ["Ti", 0.7866, 0.1448, 0.7176], ["O", 0.3118, 0.9648, 0.7939], ["Ti", 0.8267, 0.4941, 0.6648], ["Zn", 0.3192, 0.3264, 0.6565], ["O", 0.1829, 0.8345, 0.639], ["Ti", 0.6713, 0.4902, 0.9436], ["Ti", 0.4058, 0.6943, 0.7718], ["O", 0.6606, 0.5515, 0.8635], ["Ti", 0.215, 0.817, 0.7729], ["O", 0.0055, 0.4992, 0.6379], ["Ti", 0.4656, 0.4576, 0.8764], ["Ti", 0.177, 0.6633, 0.6663], ["Zn", 0.5012, 0.6641, 0.9443], ["Ti", 0.0579, 0.5474, 0.8179], ["O", 0.2357, 0.6563, 0.7931], ["O", 0.5758, 0.6949, 0.7549], ["O", 0.6118, 0.9594, 0.9056], ["Zn", 0.647, 0.1661, 0.6609], ["O", 0.4916, 0.0001, 0.6381], ["O", 0.1771, 0.3272, 0.9643], ["Zn", 0.7957, 0.0393, 0.8828], ["O", 0.9546, 0.256, 0.745], ["O", 0.4526, 0.106, 0.9083], ["O", 0.9171, 0.7304, 0.8973], ["Zn", 0.9806, 0.893, 0.9306], ["Ti", 0.2824, 0.4052, 0.8242], ["Ti", 0.7458, 0.7503, 0.8863], ["O", 0.6739, 0.8359, 0.64], ["O", 0.9243, 0.549, 0.8471], ["Ti", 0.3218, 0.0139, 0.9381], ["O", 0.7324, 0.6912, 0.8036], ["O", 0.635, 0.7436, 0.6961], ["Zn", 0.8213, 0.2073, 0.8248], ["O", 0.1353, 0.4515, 0.8393], ["O", 0.3342, 0.661, 0.9624], ["O", 0.0092, 0.0139, 0.9635], ["O", 0.1856, 0.1964, 0.7408], ["O", 0.5068, 0.3973, 0.7476], ["Ti", 0.7383, 0.8098, 0.7286], ["Zn", 0.7598, 0.5552, 0.8286], ["Ti", 0.3365, 0.3813, 0.7331], ["O", 0.8288, 0.1709, 0.9635], ["O", 0.6637, 0.211, 0.7354], ["O", 0.0033, 0.9998, 0.6383], ["Ti", 0.2091, 0.2274, 0.9312]]}, "definitions": "The barrier for holes is the channel's valence edge less the insulator's, and that for electrons is the insulator's conduction edge less the channel's. By our own rule, the glass's valence edge passes over one filled level for every 20 anions, which in oxides usually puts it 0.2 to 0.7 eV under the highest, and with nitrogen can put it further. Its conduction edge passes over up to as many empty levels that are spread over fewer than ten atoms.", "run_times": ["r²SCAN and HSE06 on the channel's crystal (8 atoms): 8 s on 16 vCPUs (Intel Xeon).", "melt, quench and vibrations of the glass with PET-MAD, 6 runs (115 atoms): 2,276 to 3,147 s each on 4 vCPUs (AMD EPYC).", "r²SCAN relaxation of the glass in the DFT code, 6 runs (115 atoms): 285 to 706 s each on 16 vCPUs (AMD EPYC, Intel Xeon).", "levels of the glass in the DFT code, once with HSE06 and twice with dielectric-dependent PBE0, 6 runs (115 atoms): 351 to 687 s each on 16 vCPUs (AMD EPYC, Intel Xeon).", "melt and quench of the insulator on the channel with PET-MAD, 10 runs (290 atoms): 1,409 to 2,387 s each on 16 vCPUs (AMD EPYC).", "r²SCAN relaxation of the stack in the DFT code, 10 runs (386 atoms): 300 to 532 s each on 16 vCPUs (AMD EPYC, Intel Xeon)."]}